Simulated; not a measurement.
{"material": "amorphous Ge₂₀As₁₆Ga₁₅Se₂₈.₄S₂₀.₆", "family": "chalcogenide glasses", "design": {"Ge": 20, "As": 16, "Sb": 0, "Si": 0, "Ga": 15, "chalcogens": {"Se": 58, "S": 42}}, "nominal_atomic_percent": {"Ge": 20, "As": 16, "Ga": 15, "Se": 28.42, "S": 20.58}, "method": "A learned potential (a NEP fitted to r²SCAN-D3) cooled 16 melts of about 400 atoms from 1400 K at 0.5 K/ps in LAMMPS. The melts were cooled under 0.1 GPa, which was then released. The densities and neighbours are the potential's, at 300 K, over the 16 that stayed amorphous. The mean coordination counts an atom's neighbours, which lie within 1.18 times the sum of the covalent radii. The neighbours are counted in the same way. The rest are means over small cells, which the potential quenched faster. r²SCAN-D3 in the DFT code relaxed the atoms without spin, in a cell whose volume the potential had set, and HSE06 was run on the result. A gap lies between a cell's highest filled and lowest empty levels at Γ. The gap without tail states leaves about four orbitals per hundred atoms out of each band. The formation energy is from the elements' crystals, with no correction. The quench is many orders of magnitude faster than any real melt's, and the glass has no hydrogen or pores, so a deposited film may be denser or lighter. This composition may crystallise or unmix when it is really melted. In tests r²SCAN-D3 lowered the potential's resting cells by 20 to 75 meV/atom, so the potential's structures are approximate.", "check_against_measurements": {"summary": "This method's density was compared with 44 bulk chalcogenide glasses. It was 5% low on average and 12% low at worst, and a change between any two was off by 4.4% (root mean square). Between like glasses of one series it did no better than keeping the volume of an atom constant. The error follows the composition, for a reason that is unchecked. Ge–As–Se glasses with at most 25% Ge and at least 60% Se were 6 to 10% too light and GeS₂ 12%, while selenides with 33 to 40% Ge were within 2%, glasses with Ga within about 3%, and tellurides 0 to 5% too light. The number density is the same quantity over the known mean mass, so it has the same errors. No deposited film was compared, and nor was any gap, formation energy or coordination number.", "properties": {"density": {"bar": "met", "least_change_taken_as_resolved": "13%"}, "number density": {"bar": "met", "least_change_taken_as_resolved": "13%"}}}, "density_g_per_cm3": {"mean": 4.221, "standard_error": 0.008}, "atoms_per_nm3": {"mean": 38.504, "standard_error": 0.076}, "mean_coordination": {"mean": 2.993, "standard_error": 0.005}, "formation_energy_ev_per_atom": {"mean": -0.284, "standard_error": 0.005}, "r2scan_gap_ev": {"mean": 0.826, "standard_error": 0.162}, "r2scan_gap_without_tail_states_ev": {"mean": 1.689, "standard_error": 0.069}, "hse06_gap_ev": {"mean": 1.186, "standard_error": 0.205}, "hse06_gap_without_tail_states_ev": {"mean": 2.156, "standard_error": 0.082}, "each_glass_density_g_per_cm3": [4.281, 4.197, 4.18, 4.197, 4.233, 4.265, 4.233, 4.207, 4.198, 4.264, 4.203, 4.217, 4.152, 4.231, 4.238, 4.237], "neighbours": {"As": {"As": {"number": 1.588, "distance_angstrom": 2.499}, "Ga": {"number": 0.16, "distance_angstrom": 2.478}, "Ge": {"number": 0.812, "distance_angstrom": 2.505}, "S": {"number": 0.142, "distance_angstrom": 2.294}, "Se": {"number": 0.389, "distance_angstrom": 2.441}}, "Ga": {"As": {"number": 0.171, "distance_angstrom": 2.478}, "Ga": {"number": 0.002, "distance_angstrom": 2.799}, "Ge": {"number": 0.037, "distance_angstrom": 2.493}, "S": {"number": 1.771, "distance_angstrom": 2.319}, "Se": {"number": 2.014, "distance_angstrom": 2.431}}, "Ge": {"As": {"number": 0.65, "distance_angstrom": 2.505}, "Ga": {"number": 0.028, "distance_angstrom": 2.493}, "Ge": {"number": 0.362, "distance_angstrom": 2.556}, "S": {"number": 1.052, "distance_angstrom": 2.323}, "Se": {"number": 1.545, "distance_angstrom": 2.455}}, "S": {"As": {"number": 0.11, "distance_angstrom": 2.294}, "Ga": {"number": 1.291, "distance_angstrom": 2.319}, "Ge": {"number": 1.023, "distance_angstrom": 2.323}}, "Se": {"As": {"number": 0.219, "distance_angstrom": 2.441}, "Ga": {"number": 1.063, "distance_angstrom": 2.431}, "Ge": {"number": 1.087, "distance_angstrom": 2.455}}}, "small_cells": {"asked": 6, "relaxed": 6, "with_hse06": 6, "whose_relaxation_ended_early": 0, "with_crystalline_order": 0}, "run_times": ["a learned potential's quench at 0.5 K/ps in LAMMPS, 4 melts to a run, 4 runs (399 to 401 atoms): 6,656 to 9,335 s each on 4 vCPUs (AMD EPYC).", "a learned potential's quench of 6 small cells in LAMMPS (78 atoms): 418 s on 4 vCPUs (AMD EPYC).", "r²SCAN-D3 relaxation, 6 runs (78 to 82 atoms): 167 to 214 s each on 16 vCPUs (Intel Xeon).", "r²SCAN-D3 single point, 6 runs (78 to 82 atoms): 11 to 20 s each on 16 vCPUs (Intel Xeon).", "HSE06 single point, 6 runs (78 to 82 atoms): 41 to 56 s each on 16 vCPUs (Intel Xeon)."]}